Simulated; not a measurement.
{"formula": "Pd(IO3)2", "space_group": "Pbca", "property": "relaxed structure and ground state", "method": {"name": "r²SCANh", "program": "dft", "in_general": "The crystal is relaxed with density functional theory in a plane-wave PAW code, using r²SCANh, a hybrid of r²SCAN with a tenth of exact exchange, with spin. DFT starts from a learned potential's guess (PET-MAD or PET-OMat) where that lies near the starting structure, and from the starting structure too where the guess goes far. A few collinear magnetic orders are tried wherever a moment survives, and the relaxation keeps the starting symmetry unless such an order lowers it. All this is at 0 K, for perfectly ordered crystals, without zero-point energy, spin–orbit coupling, a Hubbard U or long-range dispersion forces. Here r²SCAN relaxes each crystal first and searches its magnetic orders. r²SCANh then relaxes it again on a coarser k-mesh, and its energy is corrected to the usual mesh by the change that r²SCAN shows between the two. That leaves an error of about 2 meV per atom in an insulator, and up to 20 in a metal. Where both functionals give a crystal no moments and a gap of over 0.15 eV, and r²SCAN shows that the coarser mesh displaces its structure, that is corrected in the same way."}, "structure": {"cell": {"a": 6.002, "b": 6.118, "c": 14.834}, "sites": [["Pd", "4a", 0, 0, 0], ["I", "8c", 0.0457, 0.0863, 0.3504], ["O", "8c", 0.1062, 0.6766, 0.6054], ["O", "8c", 0.1893, 0.0048, 0.4522], ["O", "8c", 0.2385, 0.7243, 0.2884]], "relaxed_in": "r²SCANh", "starting_structure": "a measured one from the Crystallography Open Database", "before_relaxation": {"space_group": "Pbca", "cell": {"a": 5.839, "b": 6.037, "c": 15.071}, "sites": [["Pd", "4a", 0, 0, 0], ["I", "8c", 0.0369, 0.0905, 0.3486], ["O", "8c", 0.1213, 0.6716, 0.6045], ["O", "8c", 0.1838, 0.0044, 0.448], ["O", "8c", 0.2449, 0.7341, 0.2859]]}}, "values": {"volume_Å3_per_atom": 15.13, "density_g_per_cm3": 5.56, "formation_energy_eV_per_atom": -0.275, "band_gap_eV": 2.46, "least_direct_gap_eV": 2.58, "magnetic_order": "none"}, "measured": ["Measured at an unlisted temperature: a = 5.839 Å, b = 6.037 Å and c = 15.071 Å (Sun et al., Inorganic Chemistry, 2010; COD 4316838). The relaxed volume is 2.5% larger. In the measured cell, the relaxed fractional coordinates put every atom within 0.10 Å of its measured place."], "notes_on_the_results": {"notes": ["Relaxed Pd(IO₃)₂: space group Pbca, 36 atoms in the primitive cell, 15.13 Å³ per atom, 5.56 g/cm³", "Neighbours: Pd has 4 O at 2.00 Å [PdO₄ square]. I has 3 O (1 at 1.80, 1 at 1.81 and 1 at 1.83 Å) [IO₃ trigonal pyramid]. O1 has 1 I at 1.83 Å and 1 Pd at 2.00 Å (I–O–Pd 123°). O2 has 1 I at 1.81 Å and 1 Pd at 2.00 Å (I–O–Pd 138°). O3 has 1 I at 1.80 Å.", "The strongest bonds, judged by their lengths, form layers, and the shortest contact between those is I–O at 2.80 Å.", "Formation energy: −0.275 eV per atom, from fcc Pd (space group Fm-3m, ferromagnetic in the lowest state that our search found in r²SCANh, unlike the real metal), solid I₂ (space group Cmce) and O₂ molecules.", "Magnetism: no moments.", "r²SCAN had relaxed the crystal to 15.21 Å³ per atom.", "Band gap (r²SCANh): 2.46 eV, indirect, from the zone-boundary point k = (0.5, 0.5, 0.5) to a point near k = (0, 0.21, 0). The least direct gap is 2.58 eV, at a point near k = (0, 0.17, 0). On this structure r²SCAN's gap is 1.46 eV, and its least direct gap is 1.58 eV. Here k is in the reciprocal axes of the conventional cell."]}, "run_times": {"this_calculation": ["The learned potential PET-MAD, first guess at the structure, which DFT may not use (36 atoms): 17 s on 4 vCPUs (Intel Xeon).", "r²SCAN single point, 2 runs (36 atoms): 12 s (12 k-points) and 2.1 min (18 k-points, spin-polarised) on 4 vCPUs.", "r²SCAN single point (36 atoms, 96 k-points): 16 s on 16 vCPUs (AMD EPYC).", "r²SCAN relaxation, 2 runs (36 atoms): 14 s (72 k-points, 2 steps) and 20 s (18 k-points, 11 steps) on 16 vCPUs (AMD EPYC).", "r²SCANh relaxation (36 atoms, 12 k-points, 8 steps): 2.6 min on 16 vCPUs (AMD EPYC).", "r²SCAN single point with band energies, 2 runs (36 atoms, 18 k-points): 15 s (bands at 49 k-points) and 19 s (bands at 18 k-points) on 16 vCPUs (AMD EPYC).", "r²SCANh single point with band energies (36 atoms, 36 k-points, bands at 3 k-points): 2.0 min on 32 vCPUs (Intel Xeon).", "Together these used 2.3 vCPU-hours."]}}